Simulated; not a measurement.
{"material": "HfBi2", "space_group": "Pnnm (58)", "method": "Plane-wave PAW DFT in our DFT code, on a perfect, fully ordered crystal, which may really be disordered, or stable only at another pressure or temperature. The main method, r²SCAN, relaxed it at 0 K within its space group, and searched its primitive cell for a lower electronic or magnetic state. Its Fermi surface is in r²SCAN, PBEsol, LAK (the meta-GGA of Lebeda, Aschebrock and Kümmel), HSE06 and r²SCAN with spin–orbit coupling, all from that structure and any moments, with no further search. Spin–orbit coupling is left out unless it's named. The interpolated bands were cut into sheets at a row of energies, for a thermal mean at 295 K, and Chambers's formula was summed over the electrons' semiclassical orbits on them, without magnetic breakdown. Except in any section on phonons, the scattering isn't calculated. Every state is assumed to have either the same mean free path λ or the same relaxation time, whose size then cancels from the weak-field Hall coefficient. In r²SCAN, PBEsol, LAK, HSE06 and r²SCAN with spin–orbit coupling the sheets are the program's coarser ones, since the run with the usual ones failed. The Hall tensors for assumed scattering in r²SCAN, PBEsol, LAK, HSE06 and r²SCAN with spin–orbit coupling, at 295 K, and any bands' parts of them, come instead from further runs, in which our own code summed the weak-field limit of Chambers's formula over the sheets' triangles, with no orbits. Those sheets were cut at the usual accuracy.", "definitions": "The Hall tensor R is that of E = (R B) × J, and is negative for electrons. Its mean is a third of its trace. The Hall density is 1/|eR|, from that mean, and counts the carriers only for a single round pocket. ρλ is the resistivity times an equal path, and its mean is that of the mean conductivity. The Hall mobility is the size of the mean R over the mean resistivity, so in an anisotropic metal it mixes directions. It's left out where the anisotropy is extreme, or puts it above the mobility for every choice of axes. The ballistic conductance is per area of the named plane. x lies along a, y in the plane of a and b, and z at right angles to both.", "tests": "Our tests, as shares of a Hall tensor's largest component (or of 0.5e-10 m³/C, if that is more), for assumed scattering: in the main method, finer meshes and sheets moved about 4,000 metals' tensors at 0 K by a median 0.3%, about one in 100 by over 10%, and the worst by 56%. Our own sum over the triangles stands in for the orbits where the usual sheets failed, where ρλ differs over tenfold between directions, or where the tensors at 0 and 295 K lie very far apart. In PBEsol, VASP with BoltzTraP2 repeated 131 cells of up to 8 atoms within a median 2.5% for equal paths and 5% for equal times, though a tenth were over about 20% off, and the worst 73%. The finer settings moved the mean transverse magnetoresistance at 100 T nm by a median 0.3% of itself and up to 20%, where it's over 0.001%. HSE06's k-mesh is twice as coarse as the others', and neither it nor the phonons' meshes were tested.", "lab_check": "Our Hall coefficients missed their lab check, which was fixed beforehand for equal paths. In 15 nonmagnetic compounds at room temperature, two of them silicides and none an aluminide, the main method's differed from the measured ones by a median 59%, with one sign wrong, and 5 of 14 elements' signs were wrong too. For equal times the compounds' differed by 57%, with no sign wrong. With the phonons' own scattering they differed by 39%, with no sign wrong, in the 14 that gave a value. Most of the measurements are of films or were read off figures, and three doubtful ones were left out. Other studies of three of our worst misses, which we looked for only afterwards, differ from those used by up to tenfold and lie nearer to ours, so these figures may overstate our errors up to twofold.", "doubts": ["Dispersion may matter to its structure, and was left out, so any weakly bound layers or chains may lie too far apart.", "Some of these results are doubtful; see the notes after them."], "with_the_phonons'_scattering": "Its phonons weren't calculated, so its stability is unchecked too.", "Hall_coefficient_at_295_K_for_assumed_scattering_1e-10_m3_C": {"r²SCAN": {"equal_mean_free_paths": {"field along a": 34.0, "field along b": 19.9, "field along c": 0.916, "mean": 18.3}, "equal_relaxation_times": {"field along a": 6.99, "field along b": -7.14, "field along c": -13.9, "mean": -4.69}}, "PBEsol": {"equal_mean_free_paths": {"field along a": 27.5, "field along b": 9.09, "field along c": -0.375, "mean": 12.1}, "equal_relaxation_times": {"field along a": 9.21, "field along b": -6.12, "field along c": -11.2, "mean": -2.71}}, "LAK": {"equal_mean_free_paths": {"field along a": 31.2, "field along b": 15.6, "field along c": -0.233, "mean": 15.5}, "equal_relaxation_times": {"field along a": 8.19, "field along b": -6.95, "field along c": -12.4, "mean": -3.71}}, "HSE06": {"equal_mean_free_paths": {"field along a": 36.1, "field along b": 29.8, "field along c": 1.72, "mean": 22.6}, "equal_relaxation_times": {"field along a": 10.8, "field along b": 1.17, "field along c": -6.64, "mean": 1.79}}, "r²SCAN with spin–orbit coupling": {"equal_mean_free_paths": {"field along a": 18.7, "field along b": -9.04, "field along c": -18.5, "mean": -2.96}, "equal_relaxation_times": {"field along a": 3.4, "field along b": -30.0, "field along c": -47.2, "mean": -24.6}}}, "its_mean_for_equal_paths": {"sign": "The methods disagree on its sign.", "range_across_methods_1e-10_m3_C": 25.6, "as_percent_of_their_mean_size": 180.0, "equal_times_give_the_opposite_sign_in": ["r²SCAN", "PBEsol", "LAK"]}, "from_that_mean": {"HSE06": {"sign": "as of holes", "Hall_density_1e22_per_cm3": 0.277, "Hall_density_per_atom": 0.0744, "Hall_mobility_for_each_nm_of_path_cm2_V_s": 2.96}, "r²SCAN with spin–orbit coupling": {"sign": "as of electrons", "Hall_density_1e22_per_cm3": 2.11, "Hall_density_per_atom": 0.568, "Hall_mobility_for_each_nm_of_path_cm2_V_s": 0.343}}, "by_band_in_r²SCAN_for_equal_paths": {"about": "The bands near the Fermi level, upwards in energy, but for those with next to no part. Two that a screw axis sticks together on a face of the zone count as one.", "bands": [{"percent_of_the_conductivity": 1.6, "part_of_the_mean_Hall_coefficient_1e-10_m3_C": 3.46}, {"percent_of_the_conductivity": 57.0, "part_of_the_mean_Hall_coefficient_1e-10_m3_C": 51.8}, {"percent_of_the_conductivity": 41.4, "part_of_the_mean_Hall_coefficient_1e-10_m3_C": -37.0}, {"percent_of_the_conductivity": 0.0, "part_of_the_mean_Hall_coefficient_1e-10_m3_C": -0.006}]}, "magnetoresistance": {"about": "The rise of the resistivity in a field, in % and to no finer than 0.001, for equal paths. It depends only on the field times the path. A mean is over fields and currents along x, y and z. These values have no lab check.", "transverse_mean": {"r²SCAN": {"100 T nm": 5.6, "1000 T nm": 130.0}, "PBEsol": {"100 T nm": 5.4, "1000 T nm": 110.0}, "LAK": {"100 T nm": 5.5, "1000 T nm": 120.0}, "HSE06": {"100 T nm": 5.6, "1000 T nm": 130.0}, "r²SCAN with spin–orbit coupling": {"100 T nm": 3.3, "1000 T nm": 94.0}}, "longitudinal_mean": {"r²SCAN": {"100 T nm": 1.5, "1000 T nm": 13.0}, "PBEsol": {"100 T nm": 1.5, "1000 T nm": 13.0}, "LAK": {"100 T nm": 1.4, "1000 T nm": 11.0}, "HSE06": {"100 T nm": 1.6, "1000 T nm": 13.0}, "r²SCAN with spin–orbit coupling": {"100 T nm": 0.87, "1000 T nm": 9.0}}, "in_r²SCAN_at_100_T_nm": {"field along x": {"current along x": 2.2, "current along y": 7.0, "current along z": 9.9}, "field along y": {"current along x": 3.9, "current along y": 0.94, "current along z": 6.0}, "field along z": {"current along x": 3.4, "current along y": 3.3, "current along z": 1.5}}}, "Fermi_surface": {"r²SCAN": {"rho_lambda_1e-16_ohm_m2": {"along a": 127.0, "along b": 56.4, "along c": 61.6, "mean": 71.7}, "mean_speed_1e5_m_s": 3.98, "ballistic_conductance_1e15_S_m2": {"(001)": 0.112, "(100)": 0.073, "(010)": 0.119, "(110)": 0.0879, "(101)": 0.108, "(011)": 0.113, "(111)": 0.109}}, "PBEsol": {"rho_lambda_1e-16_ohm_m2": {"along a": 111.0, "along b": 50.4, "along c": 55.6, "mean": 64.1}, "mean_speed_1e5_m_s": 3.63, "ballistic_conductance_1e15_S_m2": {"(001)": 0.125, "(100)": 0.0838, "(010)": 0.134, "(110)": 0.0996, "(101)": 0.12, "(011)": 0.127, "(111)": 0.122}}, "LAK": {"rho_lambda_1e-16_ohm_m2": {"along a": 124.0, "along b": 56.8, "along c": 59.9, "mean": 70.8}, "mean_speed_1e5_m_s": 4.0, "ballistic_conductance_1e15_S_m2": {"(001)": 0.114, "(100)": 0.0747, "(010)": 0.119, "(110)": 0.0889, "(101)": 0.11, "(011)": 0.116, "(111)": 0.112}}, "HSE06": {"rho_lambda_1e-16_ohm_m2": {"along a": 131.0, "along b": 61.8, "along c": 64.5, "mean": 76.3}, "mean_speed_1e5_m_s": 4.5, "ballistic_conductance_1e15_S_m2": {"(001)": 0.106, "(100)": 0.07, "(010)": 0.109, "(110)": 0.0822, "(101)": 0.102, "(011)": 0.107, "(111)": 0.104}}, "r²SCAN with spin–orbit coupling": {"rho_lambda_1e-16_ohm_m2": {"along a": 151.0, "along b": 70.1, "along c": 71.9, "mean": 86.3}, "mean_speed_1e5_m_s": 3.15, "ballistic_conductance_1e15_S_m2": {"(001)": 0.0936, "(100)": 0.0602, "(010)": 0.0969, "(110)": 0.0707, "(101)": 0.0913, "(011)": 0.095, "(111)": 0.0923}}}, "at_0_K": {"Hall_coefficient_1e-10_m3_C": {"r²SCAN": {"equal_mean_free_paths": {"field along a": 51.6, "field along b": 49.8, "field along c": 11.8, "mean": 37.8}, "equal_relaxation_times": {"field along a": 9.96, "field along b": -0.267, "field along c": -12.8, "mean": -1.03}}, "PBEsol": {"equal_mean_free_paths": {"field along a": 40.6, "field along b": 23.9, "field along c": 6.0, "mean": 23.5}, "equal_relaxation_times": {"field along a": 10.9, "field along b": -7.69, "field along c": -9.86, "mean": -2.22}}, "LAK": {"equal_mean_free_paths": {"field along a": 41.5, "field along b": 32.2, "field along c": 4.85, "mean": 26.2}, "equal_relaxation_times": {"field along a": 9.68, "field along b": -2.25, "field along c": -12.4, "mean": -1.65}}, "HSE06": {"equal_mean_free_paths": {"field along a": 64.0, "field along b": 65.1, "field along c": 14.0, "mean": 47.7}, "equal_relaxation_times": {"field along a": 18.3, "field along b": 10.3, "field along c": -4.17, "mean": 8.13}}, "r²SCAN with spin–orbit coupling": {"equal_mean_free_paths": {"field along a": 45.9, "field along b": 22.4, "field along c": -3.01, "mean": 21.8}, "equal_relaxation_times": {"field along a": 12.4, "field along b": -29.4, "field along c": -54.0, "mean": -23.7}}}, "largest_change_of_a_component_with_finer_meshes_and_sheets_in_r²SCAN": {"equal_mean_free_paths": {"1e-10_m3_C": 0.18, "percent_of_the_largest_component": 0.3}, "equal_relaxation_times": {"1e-10_m3_C": 0.25, "percent_of_the_largest_component": 1.9}}}, "copper_calculated_likewise": {"Hall_coefficient_at_295_K_1e-10_m3_C": {"with_the_phonons'_scattering": {"r²SCAN": -0.399, "PBEsol": -0.389, "RPBE": -0.477}, "equal_mean_free_paths": {"r²SCAN": -0.357, "PBEsol": -0.358, "LAK": -0.35, "HSE06": -0.375}, "equal_relaxation_times": {"r²SCAN": -0.452, "PBEsol": -0.453, "LAK": -0.444, "HSE06": -0.472}}, "transverse_magnetoresistance_at_100_T_nm_percent": {"r²SCAN": 0.027, "PBEsol": 0.027, "LAK": 0.027, "HSE06": 0.028}}, "structure_in_r²SCAN": {"conventional_cell": {"lengths_A": [10.2495, 15.6429, 4.025], "angles_deg": [90.0, 90.0, 90.0]}, "primitive_vectors_A": [[10.2495, 0.0, 0.0], [0.0, 15.6429, 0.0], [0.0, 0.0, 4.025]], "fractional_sites": [["Hf", 0.0216, 0.2461, 0.0], ["Hf", 0.9784, 0.7539, 0.0], ["Hf", 0.4784, 0.7461, 0.5], ["Hf", 0.5216, 0.2539, 0.5], ["Hf", 0.1613, 0.5054, 0.0], ["Hf", 0.8387, 0.4946, 0.0], ["Hf", 0.3387, 0.0054, 0.5], ["Hf", 0.6613, 0.9946, 0.5], ["Bi", 0.1251, 0.0564, 0.0], ["Bi", 0.8749, 0.9436, 0.0], ["Bi", 0.3749, 0.5564, 0.5], ["Bi", 0.6251, 0.4436, 0.5], ["Bi", 0.2654, 0.6992, 0.0], ["Bi", 0.7346, 0.3008, 0.0], ["Bi", 0.2346, 0.1992, 0.5], ["Bi", 0.7654, 0.8008, 0.5], ["Bi", 0.345, 0.3492, 0.0], ["Bi", 0.655, 0.6508, 0.0], ["Bi", 0.155, 0.8492, 0.5], ["Bi", 0.845, 0.1508, 0.5], ["Bi", 0.4859, 0.8929, 0.0], ["Bi", 0.5141, 0.1071, 0.0], ["Bi", 0.0141, 0.3929, 0.5], ["Bi", 0.9859, 0.6071, 0.5]]}, "notes_on_the_results": {"doubts": ["The mean Hall coefficient's sign depends on the scattering: r²SCAN's for equal paths is the opposite of that for equal times, and so may be wrong.", "In r²SCAN its bands' parts of the mean Hall coefficient for equal paths nearly cancel, so unequal scattering could change even its sign.", "In r²SCAN its ρλ differs 2.3-fold between directions, so a polycrystal's Hall coefficient can lie far from this mean."]}, "run_times": ["r²SCAN relaxation of the crystal, with a search for lower electronic states, in our DFT code (24 atoms): 717 s on 32 vCPUs (Intel Xeon).", "r²SCAN Fermi sheets at 295 K, with their orbits in a magnetic field, in our DFT code, in which at least one calculation stopped for want of memory: 199 s on 16 vCPUs (AMD EPYC).", "r²SCAN Fermi sheets at 295 K, with their orbits in a magnetic field, in our DFT code (24 atoms): 147 s on 16 vCPUs (Intel Xeon).", "r²SCAN Fermi sheets at 0 K, with their orbits in a magnetic field, in our DFT code, 2 runs (24 atoms): 163 to 181 s each on 16 vCPUs (AMD EPYC, AMD EPYC 9755).", "PBEsol Fermi sheets at 295 K, with their orbits in a magnetic field, in our DFT code, in which at least one calculation stopped for want of memory: 161 s on 16 vCPUs (AMD EPYC).", "PBEsol Fermi sheets at 295 K, with their orbits in a magnetic field, in our DFT code (24 atoms): 247 s on 16 vCPUs (Intel Xeon).", "PBEsol Fermi sheets at 0 K, with their orbits in a magnetic field, in our DFT code (24 atoms): 87 s on 16 vCPUs (Intel Xeon).", "LAK Fermi sheets at 295 K, with their orbits in a magnetic field, in our DFT code, in which at least one calculation stopped for want of memory: 474 s on 16 vCPUs (Intel Xeon).", "LAK Fermi sheets at 295 K, with their orbits in a magnetic field, in our DFT code (24 atoms): 72 s on 16 vCPUs (AMD EPYC).", "LAK Fermi sheets at 0 K, with their orbits in a magnetic field, in our DFT code (24 atoms): 213 s on 16 vCPUs (AMD EPYC 9755).", "HSE06 Fermi sheets at 295 K, with their orbits in a magnetic field, in our DFT code, in which at least one calculation stopped for want of memory: 332 s on 16 vCPUs (AMD EPYC).", "HSE06 Fermi sheets at 295 K, with their orbits in a magnetic field, in our DFT code (24 atoms): 241 s on 16 vCPUs (Intel Xeon).", "HSE06 Fermi sheets at 0 K, with their orbits in a magnetic field, in our DFT code (24 atoms): 752 s on 16 vCPUs (Intel Xeon).", "r²SCAN with spin–orbit coupling Fermi sheets at 295 K, with their orbits in a magnetic field, in our DFT code, in which at least one calculation stopped for want of memory, 2 runs: 219 to 228 s each on 16 vCPUs (AMD EPYC).", "r²SCAN with spin–orbit coupling Fermi sheets at 295 K, with their orbits in a magnetic field, in our DFT code (24 atoms): 313 s on 32 vCPUs (Intel Xeon).", "r²SCAN with spin–orbit coupling Fermi sheets at 0 K, with their orbits in a magnetic field, in our DFT code, in which at least one calculation stopped for want of memory: 240 s on 16 vCPUs (AMD EPYC).", "r²SCAN with spin–orbit coupling Fermi sheets at 0 K, with their orbits in a magnetic field, in our DFT code (24 atoms): 277 s on 32 vCPUs (AMD EPYC).", "r²SCAN Fermi sheets at 295 K, for the sum over their triangles, in our DFT code (24 atoms): 716 s on 16 vCPUs (Intel Xeon).", "PBEsol Fermi sheets at 295 K, for the sum over their triangles, in our DFT code (24 atoms): 361 s on 16 vCPUs (AMD EPYC).", "LAK Fermi sheets at 295 K, for the sum over their triangles, in our DFT code (24 atoms): 559 s on 16 vCPUs (AMD EPYC).", "HSE06 Fermi sheets at 295 K, for the sum over their triangles, in our DFT code (24 atoms): 2,490 s on 16 vCPUs (Intel Xeon).", "r²SCAN with spin–orbit coupling Fermi sheets at 295 K, for the sum over their triangles, in our DFT code, in which at least one calculation stopped for want of memory: 470 s on 16 vCPUs (Intel Xeon).", "r²SCAN with spin–orbit coupling Fermi sheets at 295 K, for the sum over their triangles, in our DFT code (24 atoms): 1,199 s on 32 vCPUs (Intel Xeon)."]}